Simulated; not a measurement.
{"formula": "C8H10Cl2O4Pb2", "space_group": "P2_1/c", "property": "refractive index and optical absorption", "method": {"name": "r²SCAN with spin–orbit coupling, by independent particles, with the shift that would give HSE06's gap without the coupling, and without excitons, local fields or phonons", "program": "dft", "known_error": "In our tests it missed 15 measured gaps of compounds of Tl, Pb or Bi by 0.4 eV on average, mostly too low, and eight refractive indices were 4% too high."}, "notes": ["Each transition is smeared by 0.1 eV, which limits how well an onset is placed.", "In our tests on five halides of Tl or Pb, HSE06's gap with the coupling was 0.4 to 1.0 eV narrower than the measured one.", "The remaining notes are on the crystal's structure and ground state.", "The gap in r²SCAN+rVV10 is typically 20 to 30% too narrow, by our tests.", "With spin–orbit coupling a gap in r²SCAN+rVV10 is usually too narrow, so it needn't be nearer the real one than the gap without."], "values": {"refractive_index_at_long_wavelengths": 1.89, "electronic_permittivity": 3.56, "refractive_index_at_589_nm": 1.93, "refractive_index_at_589_nm_by_polarisation": {"at 47° from a": 1.89, "along b": 1.93, "at 41° from c": 1.98}, "birefringence_at_long_wavelengths": 0.083, "birefringence_at_589_nm": 0.091, "abbe_number": 27, "onset_of_direct_absorption_at_1_per_μm_eV": 4.58, "onset_above_band_gap_eV": 0.22, "onset_of_direct_absorption_at_10_per_μm_eV": 4.76, "direct_absorption_at_589_nm_per_μm": 0, "efficiency_of_an_ideal_solar_cell_0.5_μm_thick_by_direct_absorption_percent": 0.0}, "structure": {"cell": {"a": 9.737, "b": 8.886, "c": 6.57, "beta": 96.23}, "sites": [["Pb", "4e", 0.0629, 0.1234, 0.2559], ["H", "4e", 0.2901, 0.579, 0.6533], ["H", "4e", 0.3567, 0.6049, 0.3072], ["H", "4e", 0.3726, 0.099, 0.1817], ["H", "4e", 0.4801, 0.0995, 0.6444], ["H", "4e", 0.4897, 0.2053, 0.8715], ["C", "4e", 0.2294, 0.0841, 0.7961], ["C", "4e", 0.3632, 0.0079, 0.8776], ["C", "4e", 0.3765, 0.5123, 0.6101], ["C", "4e", 0.4888, 0.0901, 0.8111], ["O", "4e", 0.1212, 0.0637, 0.8892], ["O", "4e", 0.226, 0.1673, 0.6409], ["Cl", "4e", 0.1353, 0.679, 0.9631]], "relaxed_in": "r²SCAN+rVV10", "starting_structure": "a measured one from the Crystallography Open Database"}, "ground_state": {"method": "r²SCAN+rVV10", "program": "dft", "energy_above_hull_meV_per_atom": 88, "magnetic_order": "none"}, "notes_on_the_results": {"notes": ["Every transition is moved up by 0.78 eV, which without the coupling would make the least direct gap 4.94 eV, as in HSE06. The coupling narrows r²SCAN's least direct gap by 0.59 eV, to 3.58 eV, which the shift makes 4.35 eV. It narrows r²SCAN's band gap by 0.59 eV, and the same change turns the 4.94 eV in HSE06 into 4.35 eV.", "The polarisations' onsets lie close together: their spread, from where one reaches 1 per μm to where all do, is 0.01 eV.", "Up to 11 eV, the mean ε₂, smoothed by 0.1 eV, has peaks of 3.7 at 6.9 eV and 3.8 at 7.7 eV.", "Without the coupling, by the same functional and shift, absorption would reach 1 per μm at 5.20 eV, which is 0.26 eV above its band gap of 4.94 eV; the spread between polarisations would be 0.13 eV; the index at 589 nm would be 1.90; the Abbe number would be 32.5; a film's efficiency would be 0.0%."]}, "run_times": {"this_property": ["r²SCAN single point (52 atoms, 16 k-points): 20 s on 4 vCPUs (AMD EPYC).", "r²SCAN single point (52 atoms, 72 k-points): 17 s on 16 vCPUs (AMD EPYC).", "r²SCAN single point with band energies, 2 runs (52 atoms, 16 k-points): 10 s (bands at 12 k-points) and 18 s (bands at 56 k-points) on 16 vCPUs (AMD EPYC).", "HSE06 single point with band energies (52 atoms, 12 k-points, bands at 6 k-points): 48 s on 16 vCPUs (AMD EPYC).", "r²SCAN+SOC single point with band energies (52 atoms, 16 k-points, with a search for the band edges over many further k-points): 32 s on 16 vCPUs (AMD EPYC).", "r²SCAN+SOC single point with independent-particle optics (52 atoms, 36 k-points, 288-point k-mesh for the optics, 264 empty bands): 44 min on 32 vCPUs (AMD EPYC).", "r²SCAN single point with independent-particle optics, 2 runs (52 atoms, 36 k-points, 132 empty bands): 3.5 min (288-point k-mesh for the optics) and 6.8 min (k·p interpolation between the k-points) on 16 vCPUs (AMD EPYC).", "Together these used 27 vCPU-hours."]}}